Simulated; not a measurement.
{"title": "First ligand exchange, on α-cristobalite SiO₂(101) with 4.9 single silanols per nm²: SiMeCl₃ binds at O–H and loses Cl as HCl", "sort": "first ligand exchange", "process": "Steps of this sort occur in a precursor's half-cycle of atomic layer deposition. These molecules and this surface are one of many combinations that were calculated for comparison, and need not be a working process.", "equation": "O–H* + SiMeCl₃ → O–SiMeCl₂* + HCl", "notation": "A star marks what is bound to the surface. Me is methyl.", "surface": "α-cristobalite SiO₂(101) with 4.9 single silanols per nm²", "molecules": ["SiMeCl₃, trichloro(methyl)silane", "HCl, hydrogen chloride"], "series": [{"series": "on several surfaces: SiMeCl₃ binds at X–H and loses Cl as HCl", "what_changes": "the surface", "here": "α-cristobalite SiO₂(101) with 4.9 single silanols per nm²"}, {"series": "on α-cristobalite SiO₂(101) with 4.9 single silanols per nm²: SiMeL₃ binds at O–H and loses L as HL", "what_changes": "the ligand L", "here": "Cl"}, {"series": "on α-cristobalite SiO₂(101) with 4.9 single silanols per nm²: a precursor of Si binds at O–H and loses Cl as HCl", "what_changes": "the rest of the precursor", "here": "SiMeCl₃"}, {"series": "on α-cristobalite SiO₂(101) with 4.9 single silanols per nm²: SiMeCl₃ binds at O–H and loses L as HL", "what_changes": "which ligand L reacts", "here": "Cl"}, {"series": "on α-cristobalite SiO₂(101) with 4.9 single silanols per nm²: SiMeCl₃ binds at O–H and loses Cl as HCl, with or without a helper, whose own adsorption counts in energies from the gas", "what_changes": "the helping molecule", "here": "none"}], "method": {"slab": "The slab was cut from the bulk crystal, with two sheets of tetrahedra. Its lowest layers are held at the bulk's places, and their cut bonds are capped with H. Its top was annealed with the learned potential PET-MAD-S 1.6, and r²SCAN+rVV10 then chose among several forms. The cell has r²SCAN+rVV10's own lattice constants. For this record DFT relaxed all but the 40 held atoms of the slab's 112 (Si₃₂H₁₆O₆₄), in a periodic cell of 12.86 by 12.86 Å at 99° (1.63 nm²) that is 27.5 Å high. Any DFT that went into making the slab beforehand, as for its lattice constants, was done in our DFT code, another plane-wave PAW code.", "dft": "Plane-wave PAW DFT in VASP 6.6.1, with a cutoff of 500 eV, the Γ point alone, Gaussian smearing of 0.01 eV and a dipole correction. Each gas is one molecule in a box, at the same cutoff. The PAW datasets are VASP's C_GW_new, Cl_h, H_GW, O_GW_new and Si, whose projectors are applied in real space on slabs. Structures were converged on r²SCAN+rVV10's own forces, to 0.03 eV/Å unless a doubt says otherwise, by our optimiser, in which a learned potential only chooses the next point. Each energy is then a single point from a fresh start, with its total moment held at a whole number. Where a closed shell on a slab had orbitals that polarise easily, or a narrow gap, a start with opposed moments was tried too, and a triplet if that won, if the gap was narrow or, in r²SCAN+rVV10, if one atom had filled and empty levels close together. A molecule with a small gap was tried at other total moments. Other methods began from r²SCAN+rVV10's moments, and on a slab kept an open shell's total. The lowest state is given, and that search can miss a lower one. The values in HSE06-D3(BJ), rev-vdW-DF2 and RPBE are such single points on r²SCAN+rVV10's structures, and not those methods' own minima or saddles. RPBE has no dispersion term, so can put a state that dispersion binds, as it does a large adsorbed molecule, far too high. Short launches in RPBE start each run, seed its spins, and print the charges of r²SCAN+rVV10's orbitals, which they then hold still. Their energies and forces, of which VASP can warn, aren't used.", "search": "Paths were searched with the potential PET-MAD (PET-MAD-S 1.6, learned from r²SCAN without spin), with D3(BJ) added. From 8 choices of reacting atoms it relaxed 265 poses with the bonds half made, tried to climb from 40 of them to saddles, and drove the bonds from 20 other starts, and found 42 paths, repeats included. The choices were of these sorts: at an OH bonded to one Si, with that group's own hydrogen; at an OH bonded to one Si, whose proton is passed on by an OH bonded to one Si. A second learned potential made 182 further searches for saddles and relaxed 200 poses of the adsorbed gas. 9 of the lowest paths were then tried in DFT. The record gives one that runs downhill from the gas if there is one, and otherwise the lowest, preferring those without side reactions. Each saddle has a negative curvature in DFT, and was followed down on both sides. A lower path, or another reaction altogether, may exist. Any barrier between the gas and the path's start wasn't searched for in DFT.", "clusters": "A value “on a cluster” is the slab's in HSE06-D3(BJ), plus the named method's less HSE06-D3(BJ)'s on CH7Cl3OSi2, which is cut from each structure around the reacting atoms, with H on its 3 cut bonds. A gas is its own cluster. Those runs are PySCF's, all-electron and scalar-relativistic (X2C), with density fitting and no counterpoise correction. The functionals are in x2c-TZVPPall with added diffuse functions, and the VV10 and rVV10 terms are evaluated on densities that were converged without them. CCSD(T) is on restricted Hartree–Fock orbitals in x2c-TZVPPall, with a frozen core, and without the empty natural orbitals that MP2 and HSE06 hardly fill. MP2 adds those orbitals and the step to x2c-QZVPPall with diffuse functions, without extrapolating. Whatever the cluster leaves out, such as most of a molecule's binding by dispersion, stays the hybrid's. As a test of the cut, the change from r²SCAN+rVV10 to HSE06-D3(BJ) in the barrier differs by 0.01 eV between cluster and slab, or 1% of that value. In six other cases, ωB97M-V's values on a cluster lay a mean 0.07 eV (6%) from its values on the whole slab in our DFT code, mostly binding more, and 0.19 eV (25%) for one adsorption.", "zero_point_terms": "They are harmonic, from the vibrations of 11 atoms at and around the reacting bonds, with all the others held. Each is for r²SCAN+rVV10's own states, and needn't suit a method whose value is between others. DFT's are from central differences of 0.03 Å, which soften the turning of an X–H, so that a free H₂'s or HF's reads up to about 200i cm⁻¹. "}, "known_errors": ["This sort of step missed our check against measurements. Against 4 measured apparent activation energies, of silanes with silica's OH and of water with Al–CH₃, with zero-point terms added, r²SCAN+rVV10 was off by 0.27 eV on average (31% of their mean size), and too low in 2. On the same structures the error was 0.26 eV (30%) in HSE06-D3(BJ), 0.28 eV (33%) in rev-vdW-DF2, 0.48 eV (56%) in RPBE. Of 5 differences over 0.3 eV between those cases, r²SCAN+rVV10 had the right sign in 3, and was off by 0.45 eV (55%) on average. One reference was measured in supercritical CO₂, and one is our slope through two measured rates. No barrier of a metal precursor, or on a nitride, was checked. As a rough test of energies, one molecule's ligand exchanges in r²SCAN+rVV10 released this share of a whole cycle's measured heat, which includes the film's condensation: 72% for Al₂O₃. These checks, and any counts of repeated searches, are from calculations in our DFT code, another code. On our DFT code's structures for 81 cases, VASP's barriers and energies differed from that code's by a mean 0.016 eV in r²SCAN+rVV10 (1.4% of their mean size), by 0.009 eV or less in HSE06-D3(BJ) and RPBE (under 1%), and by 0.031 eV in rev-vdW-DF2 (3%). In the 38 quickest of 64 cases that were repeated whole, r²SCAN+rVV10's values differed by a median 0.013 eV (1%). But three of those searches ended with another path or site, and had values up to fourfold, or 1.5 eV, apart.", "In 97 random steps of this kind, searched with one potential, a second search with twice the tries found a path more than 0.1 eV lower, or one with no barrier, in 16, where barriers averaged 0.9 eV. Three slower ones hadn't ended, and neither search can find a mechanism that wasn't among its routes.", "In our DFT code, a finer k-mesh moved barriers and reaction energies by under 0.01 eV on average (under 1%), and by 0.17 eV at most.", "Energies are electronic ones, extrapolated to no smearing, with no zero-point, thermal or entropy terms and no spin–orbit coupling. They hold for this slab and coverage, and the slab's size wasn't varied for this case."], "reacting_bonds": {"site_and_mechanism": "at an OH bonded to one Si, with that group's own hydrogen", "bonds_to_form": ["H109–Cl119", "Si113–O105"], "bonds_to_break": ["O105–H109", "Si113–Cl119"]}, "outcome": "Two saddles were found on the path.", "values": [{"quantity": "barrier", "definition": "The energy of saddle 1 less that of the adsorbed complex. It's the path's largest rise from a minimum to a later saddle. The path itself starts 0.16 eV above the latter, and no barrier between those two was calculated. In RPBE, another of the path's saddles or minima gives a larger value, which is the one given.", "eV": {"r²SCAN+rVV10": 0.83, "CCSD(T) on a cluster": 0.93, "HSE06-D3(BJ)": 0.87, "rev-vdW-DF2": 0.81, "RPBE": 1.15, "ωB97M-V on a cluster": 0.84}, "agreement": "The slab's 3 methods with dispersion span 0.06 eV, or 7% of r²SCAN+rVV10's value.", "zero_point_term_to_add_eV": {"r²SCAN+rVV10": 0.03}}, {"quantity": "saddle's energy from the gas", "definition": "The energy of saddle 1 less that of the reactants apart. It's negative where the saddle lies below the gas's level. In RPBE, another of the path's saddles or minima gives a larger value, which is the one given.", "eV": {"r²SCAN+rVV10": 0.33, "CCSD(T) on a cluster": 0.36, "HSE06-D3(BJ)": 0.28, "rev-vdW-DF2": 0.36, "RPBE": 1.31, "ωB97M-V on a cluster": 0.27}, "agreement": "The slab's 3 methods with dispersion agree on the sign, and span 0.08 eV, or 24% of r²SCAN+rVV10's value. RPBE, without dispersion, has the same sign as r²SCAN+rVV10.", "zero_point_term_to_add_eV": {"r²SCAN+rVV10": 0.03}}, {"quantity": "reverse barrier", "definition": "The energy of saddle 1 less that of the path's end. It's the largest such rise on the way back from the path's end. In RPBE, another of the path's saddles or minima gives a larger value, which is the one given.", "eV": {"r²SCAN+rVV10": 1.25, "CCSD(T) on a cluster": 1.44, "HSE06-D3(BJ)": 1.28, "rev-vdW-DF2": 1.19, "RPBE": 1.46, "ωB97M-V on a cluster": 1.31}, "agreement": "The slab's 3 methods with dispersion span 0.09 eV, or 7% of r²SCAN+rVV10's value.", "zero_point_term_to_add_eV": {"r²SCAN+rVV10": 0.08}}, {"quantity": "largest rise", "definition": "Each method's own largest rise from one state to a later one, between the reactants and the products, among the states that it calculated. In r²SCAN+rVV10 it's from the adsorbed complex to saddle 1.", "eV": {"r²SCAN+rVV10": 0.83, "CCSD(T) on a cluster": 0.93, "HSE06-D3(BJ)": 0.87, "rev-vdW-DF2": 0.81, "RPBE": 1.31, "ωB97M-V on a cluster": 0.84}, "agreement": "The slab's 3 methods with dispersion span 0.06 eV, or 7% of r²SCAN+rVV10's value.", "zero_point_term_to_add_eV": {"r²SCAN+rVV10": 0.03}}, {"quantity": "adsorption energy", "definition": "The energy of the adsorbed complex less that of the reactants apart. It's negative where the gas binds, before it reacts. Only places near the reacting sites were searched.", "eV": {"r²SCAN+rVV10": -0.5, "CCSD(T) on a cluster": -0.57, "HSE06-D3(BJ)": -0.59, "rev-vdW-DF2": -0.45, "RPBE": 0.15, "ωB97M-V on a cluster": -0.58}, "agreement": "The slab's 3 methods with dispersion agree on the sign, and span 0.14 eV, or 28% of r²SCAN+rVV10's value. RPBE, without dispersion, has the opposite sign to r²SCAN+rVV10.", "zero_point_term_to_add_eV": {"r²SCAN+rVV10": 0.01}}, {"quantity": "reaction energy", "definition": "The energy of the products apart less that of the reactants apart. It's negative where the step releases energy. The surface after was relaxed from this path's end, and may not be in its lowest form.", "eV": {"r²SCAN+rVV10": -0.44, "CCSD(T) on a cluster": -0.62, "HSE06-D3(BJ)": -0.52, "rev-vdW-DF2": -0.39, "RPBE": -0.07, "ωB97M-V on a cluster": -0.57}, "agreement": "The slab's 3 methods with dispersion agree on the sign, and span 0.13 eV, or 30% of r²SCAN+rVV10's value. RPBE, without dispersion, has the same sign as r²SCAN+rVV10.", "zero_point_term_to_add_eV": {"r²SCAN+rVV10": -0.11}}, {"quantity": "reaction energy to the lowest product found", "definition": "The same equation's energy, to the lowest product of a separate search over sites and conformers, which a learned potential proposed and DFT relaxed. No path to that product was calculated. This case's series take this value. Its route or site, before it relaxed: at an OH bonded to one Si, with that group's own hydrogen. In it O98 is bonded to Si113 and Si74; Si113 is bonded to O98, C114, Cl118 and Cl120.", "eV": {"r²SCAN+rVV10": -0.53, "HSE06-D3(BJ)": -0.64, "rev-vdW-DF2": -0.47, "RPBE": -0.07}, "agreement": "The slab's 3 methods with dispersion agree on the sign, and span 0.17 eV, or 32% of r²SCAN+rVV10's value. RPBE, without dispersion, has the same sign as r²SCAN+rVV10."}, {"quantity": "reaction energy before anything leaves", "definition": "The energy of the path's end less that of the reactants apart.", "eV": {"r²SCAN+rVV10": -0.92, "CCSD(T) on a cluster": -1.08, "HSE06-D3(BJ)": -1.0, "rev-vdW-DF2": -0.83, "RPBE": -0.15, "ωB97M-V on a cluster": -1.04}, "agreement": "The slab's 3 methods with dispersion agree on the sign, and span 0.17 eV, or 18% of r²SCAN+rVV10's value. RPBE, without dispersion, has the same sign as r²SCAN+rVV10.", "zero_point_term_to_add_eV": {"r²SCAN+rVV10": -0.05}}, {"quantity": "desorption energy of what leaves", "definition": "The energy of the products apart less that of the path's end. It includes the surface's relaxation afterwards, and no barrier to it was searched for.", "eV": {"r²SCAN+rVV10": 0.48, "CCSD(T) on a cluster": 0.46, "HSE06-D3(BJ)": 0.48, "rev-vdW-DF2": 0.45, "RPBE": 0.08, "ωB97M-V on a cluster": 0.47}, "agreement": "The slab's 3 methods with dispersion agree on the sign, and span 0.03 eV, or 6% of r²SCAN+rVV10's value. RPBE, without dispersion, has the same sign as r²SCAN+rVV10.", "zero_point_term_to_add_eV": {"r²SCAN+rVV10": -0.06}}], "rate_constants": {"about": "log₁₀ of rates in s⁻¹ over one saddle at one site, by harmonic transition-state theory. Each takes its method's energies, and r²SCAN+rVV10's quantum vibrations of the atoms that the zero-point terms cover, with those under 50 cm⁻¹ raised to that. The spread is that of the methods with dispersion. It isn't the whole error, since tunnelling, other paths, anharmonic motion and the other atoms' entropy are left out. None is given where a barrier is too low for the theory, or from a molecule that the method binds by under 3kT. They haven't been checked against measurements, and aren't rates of growth or etching.", "tables": [{"of": "From the gas over saddle 1. It's for a free site and an ideal gas at 1 Torr, and holds while adsorbed molecules mostly desorb again. None is given where they would mostly fill the site.", "rates": [{"celsius": 100, "log10_per_second": {"r²SCAN+rVV10": -5.3, "CCSD(T) on a cluster": -5.6, "HSE06-D3(BJ)": -4.6, "rev-vdW-DF2": -5.6, "RPBE": -18.2, "ωB97M-V on a cluster": -4.4}, "spread_in_decades": 1.2}, {"celsius": 200, "log10_per_second": {"r²SCAN+rVV10": -4.1, "CCSD(T) on a cluster": -4.4, "HSE06-D3(BJ)": -3.6, "rev-vdW-DF2": -4.4, "RPBE": -14.3, "ωB97M-V on a cluster": -3.4}, "spread_in_decades": 1.0}, {"celsius": 300, "log10_per_second": {"r²SCAN+rVV10": -3.3, "CCSD(T) on a cluster": -3.5, "HSE06-D3(BJ)": -2.9, "rev-vdW-DF2": -3.6, "RPBE": -11.7, "ωB97M-V on a cluster": -2.7}, "spread_in_decades": 0.9}, {"celsius": 400, "log10_per_second": {"r²SCAN+rVV10": -2.8, "CCSD(T) on a cluster": -2.9, "HSE06-D3(BJ)": -2.4, "rev-vdW-DF2": -3.0, "RPBE": -9.9, "ωB97M-V on a cluster": -2.3}, "spread_in_decades": 0.7}]}, {"of": "From the adsorbed complex over saddle 1. The molecule can desorb instead, so this doesn't rank gases by how readily they react.", "rates": [{"celsius": 100, "log10_per_second": {"r²SCAN+rVV10": 0.2, "CCSD(T) on a cluster": -1.2, "HSE06-D3(BJ)": -0.4, "rev-vdW-DF2": 0.5, "RPBE": null, "ωB97M-V on a cluster": 0.0}, "spread_in_decades": 1.7}, {"celsius": 200, "log10_per_second": {"r²SCAN+rVV10": 2.5, "CCSD(T) on a cluster": 1.5, "HSE06-D3(BJ)": 2.1, "rev-vdW-DF2": 2.8, "RPBE": null, "ωB97M-V on a cluster": 2.4}, "spread_in_decades": 1.3}, {"celsius": 300, "log10_per_second": {"r²SCAN+rVV10": 4.1, "CCSD(T) on a cluster": 3.2, "HSE06-D3(BJ)": 3.7, "rev-vdW-DF2": 4.3, "RPBE": null, "ωB97M-V on a cluster": 3.9}, "spread_in_decades": 1.1}, {"celsius": 400, "log10_per_second": {"r²SCAN+rVV10": 5.2, "CCSD(T) on a cluster": 4.4, "HSE06-D3(BJ)": 4.9, "rev-vdW-DF2": 5.3, "RPBE": null, "ωB97M-V on a cluster": 5.0}, "spread_in_decades": 0.9}]}, {"of": "Backwards from the path's end over saddle 1. The molecule can desorb instead, so this doesn't rank gases by how readily they react.", "rates": [{"celsius": 100, "log10_per_second": {"r²SCAN+rVV10": -6.1, "CCSD(T) on a cluster": -8.6, "HSE06-D3(BJ)": -6.6, "rev-vdW-DF2": -5.3, "RPBE": null, "ωB97M-V on a cluster": -6.9}, "spread_in_decades": 3.3}, {"celsius": 200, "log10_per_second": {"r²SCAN+rVV10": -2.4, "CCSD(T) on a cluster": -4.3, "HSE06-D3(BJ)": -2.7, "rev-vdW-DF2": -1.7, "RPBE": null, "ωB97M-V on a cluster": -3.0}, "spread_in_decades": 2.6}, {"celsius": 300, "log10_per_second": {"r²SCAN+rVV10": 0.1, "CCSD(T) on a cluster": -1.5, "HSE06-D3(BJ)": -0.2, "rev-vdW-DF2": 0.6, "RPBE": null, "ωB97M-V on a cluster": -0.4}, "spread_in_decades": 2.1}, {"celsius": 400, "log10_per_second": {"r²SCAN+rVV10": 1.8, "CCSD(T) on a cluster": 0.4, "HSE06-D3(BJ)": 1.6, "rev-vdW-DF2": 2.3, "RPBE": null, "ωB97M-V on a cluster": 1.4}, "spread_in_decades": 1.9}]}]}, "notes": ["HSE06-D3(BJ)'s exact exchange is on VASP's coarser grid (PRECFOCK = Fast). "], "states": {"about": "All of these are r²SCAN+rVV10's, unless a key names another method. An atom's number is its place in the cell, and a bonded neighbour is any atom within about 1.3 times the sum of the covalent radii, which at a saddle can be a mere contact. Energies count from the surface before the step, with any arriving gas far away. An imaginary wavenumber is from DFT's curvature along a direction that the optimiser's model gave, so its size is roughly a lower limit. Stiff vibrations are the harmonic ones above 1300 cm⁻¹, of the atoms around the reacting bonds alone. A slab's gap and edges are those of the whole thin slab at its k-points, surface states and underside included, so they aren't the material's own. Where a molecule has no bound empty level, its LUMO is a state of its box. The dipole is the whole cell's, and is positive where its positive end is on top. Bader's charges are from VASP's smooth valence density, in basins that critic2 found, and in tests lay up to 0.23 e from those of our DFT code (about 6% of Si's, and 10% of H's). ", "in_order": [{"state": "the surface before the step", "is": "a minimum", "lengths_Å": {"O105–H109": 0.96}, "stiff_vibrations_per_cm": [3773], "bonded_neighbours_Å": {"O105": "H109 0.96, Si81 1.63", "H109": "O105 0.96"}, "bader_charges_e": {"O105": -1.49, "H109": 0.69}, "gap_eV": {"r²SCAN+rVV10": 6.71, "HSE06-D3(BJ)": 7.75}, "band_edges_from_the_vacuum_eV": {"r²SCAN+rVV10": {"highest_filled": -8.31, "lowest_empty": -1.6}, "HSE06-D3(BJ)": {"highest_filled": -9.2, "lowest_empty": -1.44}}, "dipole_e_Å": -0.1}, {"state": "the arriving gas", "is": "a molecule of SiCH₃Cl₃", "lengths_Å": {"Si113–Cl119": 2.04}, "stiff_vibrations_per_cm": [1437, 1438, 3035, 3127, 3128], "bonded_neighbours_Å": {"Si113": "C114 1.84, Cl119 2.04, Cl120 2.04, Cl118 2.04", "Cl119": "Si113 2.04"}, "bader_charges_e": {"Si113": 2.86, "Cl119": -0.75}, "homo_lumo_gap_eV": {"r²SCAN+rVV10": 7.51, "HSE06-D3(BJ)": 8.06}}, {"state": "the adsorbed complex", "is": "a minimum off the path, the lowest that was found with the gas whole, which may lie at another site", "energy_eV": -0.5, "lengths_Å": {"Si113–Cl119": 2.03, "Cl118–H102": 2.55, "Cl120–H104": 2.79}, "stiff_vibrations_per_cm": [1419, 1431, 3032, 3120, 3133, 3799], "bonded_neighbours_Å": {"H102": "O98 0.96", "H104": "O100 0.97", "Si113": "C114 1.83, Cl119 2.03, Cl120 2.05, Cl118 2.05", "Cl118": "Si113 2.05", "Cl119": "Si113 2.03", "Cl120": "Si113 2.05"}, "bader_charges_e": {"H102": 0.67, "H104": 0.72, "Si113": 2.84, "Cl118": -0.74, "Cl119": -0.74, "Cl120": -0.74, "sum over the atoms from the gas": 0.02}, "gap_eV": {"r²SCAN+rVV10": 6.58, "HSE06-D3(BJ)": 7.65}, "dipole_e_Å": -0.05}, {"state": "the path's start", "is": "a minimum", "energy_eV": -0.33, "lengths_Å": {"H109–Cl119": 3.03, "Si113–O105": 3.39, "O105–H109": 0.97, "Si113–Cl119": 2.07}}, {"state": "saddle 1", "is": "a saddle", "energy_eV": 0.33, "lengths_Å": {"H109–Cl119": 2.41, "Si113–O105": 1.97, "O105–H109": 0.98, "Si113–Cl119": 2.21}, "angles_deg": {"O105–H109–Cl119": 98, "Si113–Cl119–H109": 65, "H109–O105–Si113": 111, "Cl119–Si113–O105": 81}, "stiff_vibrations_per_cm": [1437, 1442, 3036, 3125, 3135, 3441], "bonded_neighbours_Å": {"O105": "H109 0.98, Si81 1.70, Si113 1.97", "H109": "O105 0.98", "Si113": "C114 1.84, O105 1.97, Cl118 2.11, Cl120 2.14, Cl119 2.21", "Cl119": "Si113 2.21"}, "bader_charges_e": {"O105": -1.55, "H109": 0.71, "Si113": 2.83, "Cl119": -0.73}, "gap_eV": {"r²SCAN+rVV10": 5.2, "HSE06-D3(BJ)": 6.08}, "dipole_e_Å": -0.19}, {"state": "intermediate 1", "is": "a minimum", "energy_eV": 0.3, "lengths_Å": {"H109–Cl119": 2.3, "Si113–O105": 1.86, "O105–H109": 0.99, "Si113–Cl119": 2.3}}, {"state": "saddle 2", "is": "a saddle", "energy_eV": 0.32, "lengths_Å": {"H109–Cl119": 2.13, "Si113–O105": 1.81, "O105–H109": 0.99, "Si113–Cl119": 2.48}, "angles_deg": {"O105–H109–Cl119": 116, "Si113–Cl119–H109": 59, "H109–O105–Si113": 106, "Cl119–Si113–O105": 77}, "stiff_vibrations_per_cm": [1431, 1438, 3033, 3118, 3151, 3255], "bonded_neighbours_Å": {"O105": "H109 0.99, Si81 1.73, Si113 1.81", "H109": "O105 0.99", "Si113": "O105 1.81, C114 1.84, Cl118 2.07, Cl120 2.11, Cl119 2.48", "Cl119": "Si113 2.48"}, "bader_charges_e": {"O105": -1.59, "H109": 0.74, "Si113": 2.84, "Cl119": -0.72}, "gap_eV": {"r²SCAN+rVV10": 5.86, "HSE06-D3(BJ)": 6.67}, "dipole_e_Å": -0.13}, {"state": "the path's end", "is": "a minimum", "energy_eV": -0.92, "lengths_Å": {"H109–Cl119": 1.32, "Si113–O105": 1.62, "O105–H109": 3.45, "Si113–Cl119": 4.06}, "stiff_vibrations_per_cm": [1435, 1441, 2432, 3031, 3119, 3129], "bonded_neighbours_Å": {"O105": "Si113 1.62, Si81 1.62", "H109": "Cl119 1.32", "Si113": "O105 1.62, C114 1.83, Cl120 2.04, Cl118 2.06", "Cl119": "H109 1.32"}, "bader_charges_e": {"O105": -1.62, "H109": 0.4, "Si113": 2.94, "Cl119": -0.41}, "gap_eV": {"r²SCAN+rVV10": 6.6, "HSE06-D3(BJ)": 7.43}, "dipole_e_Å": -0.03}, {"state": "the surface after the step", "is": "a minimum", "lengths_Å": {"Si113–O105": 1.61}, "stiff_vibrations_per_cm": [1437, 1443, 3026, 3112, 3128], "bonded_neighbours_Å": {"O105": "Si113 1.61, Si81 1.62", "Si113": "O105 1.61, C114 1.83, Cl120 2.04, Cl118 2.07"}, "bader_charges_e": {"O105": -1.63, "Si113": 2.95}, "gap_eV": {"r²SCAN+rVV10": 6.7, "HSE06-D3(BJ)": 7.69}, "band_edges_from_the_vacuum_eV": {"r²SCAN+rVV10": {"highest_filled": -8.16, "lowest_empty": -1.46}, "HSE06-D3(BJ)": {"highest_filled": -8.98, "lowest_empty": -1.29}}, "dipole_e_Å": 0.01}, {"state": "the leaving gas", "is": "a molecule of HCl", "lengths_Å": {"H109–Cl119": 1.28}, "stiff_vibrations_per_cm": [2971], "bonded_neighbours_Å": {"H109": "Cl119 1.28", "Cl119": "H109 1.28"}, "bader_charges_e": {"H109": 0.28, "Cl119": -0.28}, "homo_lumo_gap_eV": {"r²SCAN+rVV10": 7.8, "HSE06-D3(BJ)": 8.31}}]}, "structures": {"about": "Positions in Å of the reacting groups and the atoms that hold them, with the vacuum along +z. The slab is periodic in its plane, so two bonded atoms may be printed a cell apart. The minima and saddles are r²SCAN+rVV10's.", "the path's start": "Si81 5.09 12.21 12.77; O105 4.94 11.45 14.19; H109 4.96 10.48 14.14; Si113 3.62 11.44 17.32; C114 5.45 11.41 17.42; H115 5.79 12.25 18.02; H116 5.88 11.48 16.42; H117 5.78 10.48 17.90; Cl118 2.78 11.33 19.17; Cl119 2.91 9.81 16.26; Cl120 2.92 13.13 16.42", "saddle 1": "Si81 5.10 12.20 12.73; O105 4.87 11.38 14.21; H109 4.88 10.40 14.09; Si113 4.13 11.86 15.97; C114 5.59 11.58 17.06; H115 5.93 12.53 17.48; H116 6.42 11.14 16.49; H117 5.32 10.90 17.87; Cl118 2.44 12.42 17.11; Cl119 3.30 9.82 15.82; Cl120 4.33 13.85 15.21", "saddle 2": "Si81 5.13 12.24 12.70; O105 4.85 11.52 14.25; H109 4.64 10.55 14.22; Si113 4.38 12.11 15.89; C114 5.53 11.59 17.23; H115 5.91 12.46 17.75; H116 6.38 11.07 16.77; H117 5.05 10.90 17.92; Cl118 2.47 12.73 16.40; Cl119 3.43 9.82 15.83; Cl120 5.08 14.04 15.39", "the path's end": "Si81 5.08 12.32 12.79; O105 4.93 11.71 14.29; H109 3.76 8.52 14.86; Si113 4.91 12.22 15.83; C114 5.59 10.94 16.95; H115 5.60 11.30 17.98; H116 6.61 10.70 16.65; H117 4.98 10.04 16.90; Cl118 2.96 12.67 16.33; Cl119 2.73 8.81 15.63; Cl120 5.95 13.97 16.00"}, "run_times": ["search for the step's paths with the learned potential PET-MAD and D3(BJ) (120 atoms): 6,092 s on 16 vCPUs (AMD EPYC).", "first guesses at the step's saddles with the learned potential PET-MAD and D3(BJ) (120 atoms): 460 s on 16 vCPUs (AMD EPYC).", "searches for saddles and their ends with a learned potential, and not DFT, 3 runs (120 atoms): 45 to 288 s each on one shared H100.", "relaxations with a learned potential, and not DFT, 2 runs (118 to 120 atoms): 29 to 36 s each on one shared H100.", "checks of the proposed structures with the learned potential PET-MAD and D3(BJ), 2 runs (120 atoms): 67 to 458 s each on 8 vCPUs (AMD EPYC, Intel Xeon).", "search for the lowest product with the learned potential PET-MAD and D3(BJ) (120 atoms): 657 s on 16 vCPUs (AMD EPYC).", "single points of a molecule or a capped cluster in HSE06-D3(BJ), ωB97M-V, r²SCAN+rVV10, in a triple-zeta basis, in PySCF, 8 runs (2 to 14 atoms): 7 to 103 s each on 8 vCPUs (AMD EPYC, Intel Xeon).", "CCSD(T) of a molecule or a capped cluster in a triple-zeta basis, with MP2 in a quadruple-zeta one, in PySCF, 4 runs (2 to 12 atoms): 6 to 149 s each on 8 vCPUs (AMD EPYC, Intel Xeon).", "CCSD(T) of a molecule or a capped cluster in a triple-zeta basis, with MP2 in a quadruple-zeta one, in PySCF, 4 runs (14 atoms): 187 to 217 s each on 16 vCPUs (AMD EPYC, Intel Xeon)."]}